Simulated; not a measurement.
{"series": "W(CH3)*, on the clean faces of conductors", "what_changes": "the face", "about": "These values are gathered from the members' own records, and the series may have further members that aren't given here. A pair of members is compared in the methods that have both. The methods disagree on it if two put it in opposite orders, each by more than any stated margin, and it's otherwise too close to tell if one is within that margin. Signs are counted likewise. A percentage is null where the mean size is within the margin. Agreement between methods doesn't show that they're right.", "quantities": [{"quantity": "the energy of W(solid) + CH4(g) → W(CH3)* + 0.5 H2(g), in eV", "methods_and_checks": ["Plane-wave PAW DFT. rev-vdW-DF2 made the structures and vibrations, from starts that learned potentials proposed, and r²SCAN+rVV10, optB88-vdW and RPBE are single points on those structures. optB88-vdW is close kin to rev-vdW-DF2, so their agreement shows little, and RPBE has no dispersion, so it binds large fragments too weakly. A star marks what is adsorbed. Each fragment is alone in its cell on a clean face, where a film that grows is crowded and rough. Energies are electronic, with no zero-point energy unless they say so. Against 9 binding energies of H, O and small molecules on Ru, Rh and Ir, derived from measurements, the mean absolute error was 0.33 eV (29% of the mean size) in rev-vdW-DF2, 0.49 (43%) in r²SCAN+rVV10, 0.33 (29%) in optB88-vdW and 0.29 (25%) in RPBE. In rev-vdW-DF2, all of them were too strong. RPBE's error is mostly that of NH₃ and two alkanes, which it binds too weakly or not at all. In rev-vdW-DF2, 7 differences between them of over 0.2 eV (0.61 on average) were 25% off, and 100% had the right sign. So rev-vdW-DF2 missed our pass mark (0.2 eV and 25%, with differences under 50% off and 85% right in sign). Trends between faces are barely tested. No measured case had a halogen, a precursor or a large ligand, or was on Mo or a compound. In all 26 whole reactions that were checked against tabulated enthalpies (of metal halides, carbonyls and RuO₄), all four methods put the way from the gaseous precursor to the film too far uphill, by a mean 1.6 to 1.9 eV a molecule (47% to 57% of the mean size). Their spread doesn't show this error, and how it's shared among the steps is unknown."], "members": [{"member": "W(110)", "rev-vdW-DF2": 1.41, "r²SCAN+rVV10": 1.37, "optB88-vdW": 1.31, "RPBE": 1.49}, {"member": "tetragonal WSi₂(112)", "rev-vdW-DF2": 0.99, "r²SCAN+rVV10": 0.96, "optB88-vdW": 0.95, "RPBE": 1.05}], "agreement": {"margin": 0.05, "all methods but RPBE": {"on_each_member's_sign": {"agree": 2, "disagree": 0}, "on_each_pair's_order": {"agree": 1, "disagree": 0}}, "all methods": {"on_each_member's_sign": {"agree": 2, "disagree": 0}, "on_each_pair's_order": {"agree": 1, "disagree": 0}}, "r²SCAN+rVV10 against rev-vdW-DF2": {"on_each_member's_sign": {"agree": 2, "disagree": 0}, "on_each_pair's_order": {"agree": 1, "disagree": 0}, "mean_difference": -0.035, "mean_absolute_difference_as_percent_of_the_mean_size": 2.9, "mean_absolute_difference_in_changes_between_members_as_percent_of_their_mean_size": 2.4}, "optB88-vdW against rev-vdW-DF2": {"on_each_member's_sign": {"agree": 2, "disagree": 0}, "on_each_pair's_order": {"agree": 1, "disagree": 0}, "mean_difference": -0.07, "mean_absolute_difference_as_percent_of_the_mean_size": 5.8, "mean_absolute_difference_in_changes_between_members_as_percent_of_their_mean_size": 14.3}, "RPBE against rev-vdW-DF2": {"on_each_member's_sign": {"agree": 2, "disagree": 0}, "on_each_pair's_order": {"agree": 1, "disagree": 0}, "mean_difference": 0.07, "mean_absolute_difference_as_percent_of_the_mean_size": 5.8, "mean_absolute_difference_in_changes_between_members_as_percent_of_their_mean_size": 4.8}}}]}